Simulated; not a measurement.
{"formula": "Cs2Al2O(AsO4)2", "space_group": "P-1", "property": "spin–orbit splittings at the band edges", "method": {"name": "r²SCAN with spin–orbit coupling", "program": "dft", "known_error": "In our tests on 11 semiconductors with no atom heavier than tellurium, r²SCAN's split-off energies were typically 5% under the measured ones (in Carrier and Wei, arXiv:cond-mat/0403409), while its gaps are usually too narrow, and its spin splittings have had only one test against measurement (Sakano et al., arXiv:1205.3005)."}, "notes": ["The bands, and so the gap, were made self-consistent with spin–orbit coupling, with no atom moved.", "The crystal has an inversion, which with time reversal keeps every level twofold, so no band's spins are split.", "Coordinates of k are in the reciprocal axes of the conventional cell.", "The remaining notes are on the crystal's structure and ground state.", "The gap in r²SCAN is typically 20 to 30% too narrow, by our tests."], "structure": {"cell": {"a": 5.028, "b": 7.25, "c": 8.212, "alpha": 95.26, "beta": 107.07, "gamma": 108.25}, "sites": [["Cs", "2i", 0.2141, 0.801, 0.6538], ["Al", "2i", 0.1659, 0.2329, 0.9751], ["As", "2i", 0.375, 0.6481, 0.2253], ["O", "1a", 0, 0, 0], ["O", "2i", 0.0431, 0.6805, 0.1926], ["O", "2i", 0.2887, 0.3984, 0.1777], ["O", "2i", 0.4017, 0.2492, 0.5745], ["O", "2i", 0.5075, 0.7516, 0.0736]], "relaxed_in": "r²SCAN", "starting_structure": "a calculated one from the Materials Cloud three-dimensional crystals database, as copied in the data set Massive Atomic Diversity"}, "values": {"r²SCAN_gap_without_the_coupling_eV": 4.79, "r²SCAN_gap_with_the_coupling_eV": 4.79, "valence_top_at": "zone-boundary point k = (−0.5, 0.5, 0.5)", "conduction_bottom_at": "Γ", "valence_spin_splitting_meV": 0, "valence_spin_splitting_coefficient_α_eV_Å": 0, "conduction_spin_splitting_meV": 0, "conduction_spin_splitting_coefficient_α_eV_Å": 0}, "ground_state": {"method": "r²SCAN", "program": "dft", "energy_above_hull_meV_per_atom": 0, "magnetic_order": "none"}, "notes_on_the_results": {"notes": ["Without the coupling, neither edge is a threefold level that lies clear of the other bands, so no split-off energy is given."]}, "run_times": {"this_property": ["r²SCAN+SOC single point with band energies (15 atoms, 45 k-points, with a search for the band edges over many further k-points): 13 s on 16 vCPUs (AMD EPYC)."]}}